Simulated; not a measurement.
{"formula": "MnSnO3", "space_group": "R3c", "property": "electric field gradients and quadrupole couplings", "method": {"name": "r²SCAN+U (U = 1.7 eV on Mn)", "program": "dft", "known_error": "In our tests on 74 crystals, none a known magnet or with a U, 83 quadrupole couplings lay typically 10% from the measured ones, but small ones can be far off, and in four salts with nearly degenerate d orbitals Fe's Mössbauer splittings were mostly 1.6 to 3 times too large."}, "notes": ["The gradients are for atoms at rest. Vzz is the tensor's principal value of largest size. A coupling is the size of eQVzz/h, for the isotope's tabulated quadrupole moment Q (Stone, IAEA, INDC(NDS)-0833, 2021).", "Spin–orbit coupling is left out, which can move the gradients at and beside Sn. In our tests it moved some heavy elements' by next to nothing, and Bi's in Bi₂Se₃ by over half.", "The gradients are those of the magnetic state, whose order, uneven filling of the orbitals or slight distortion can give a site a gradient or an asymmetry that the structure's symmetry forbids. Where it makes a site's atoms differ, the largest is given. An NQR line leaves out the hyperfine field of that order, which would split it.", "The remaining notes are on the crystal's structure and ground state.", "In our tests on oxides of divalent Mn or Ni, the gap in r²SCAN with a U was mostly too narrow, by up to 1.8 eV.", "r²SCAN+U can choose the wrong magnetic order, or give one to a crystal that really has none."], "caution": "The crystal's structure or ground state is in some doubt; see the notes after the results.", "structure": {"cell": {"a": 5.393, "c": 14.071}, "sites": [["Mn", "6a", 0, 0, 0], ["Sn", "6a", 0, 0, 0.2186], ["O", "18b", 0.0497, 0.3544, 0.2885]], "relaxed_in": "r²SCAN+U (U = 1.7 eV on Mn)", "starting_structure": "a calculated one from the Materials Cloud three-dimensional crystals database, as copied in the data set Massive Atomic Diversity"}, "values": {"sites": {"Mn": {"Vzz_1e21_V_per_m2": 4.56, "asymmetry": 0.0, "Vzz_axis": "along c", "isotope": "55Mn", "quadrupole_coupling_size_MHz": 36.4, "highest_NQR_line_MHz": 10.9}, "Sn": {"Vzz_1e21_V_per_m2": 1.44, "asymmetry": 0.0}, "O": {"Vzz_1e21_V_per_m2": 7.45, "asymmetry": 0.46, "isotope": "17O", "quadrupole_coupling_size_MHz": 4.61, "highest_NQR_line_MHz": 1.33}}}, "ground_state": {"method": "r²SCAN+U", "program": "dft", "energy_above_hull_meV_per_atom": 14, "magnetic_order": "antiferromagnetic"}, "notes_on_the_results": {"notes": ["By Löwdin's projections, Mn's d orbitals hold 5.23 electrons, and dxy + dx²−y² − (dxz + dyz)/2 − dz² is +0.02, with z along the axis of Vzz. These counts move charge from anions to cations, so they compare only between sites with like neighbours, and to about 0.03 electron. A positive imbalance makes Vzz more positive, but uneven p orbitals, which aren't counted, often outweigh it.", "The remaining notes are on the crystal's structure and ground state.", "Another structure of this formula, a measured one (COD 1004021) in space group R-3, lies 12 meV per atom below the crystal."]}, "run_times": {"this_property": ["r²SCAN+U single point with electric field gradients (10 atoms, 7×7×7 k-mesh, spin-polarised): 41 s on 4 vCPUs (AMD EPYC).", "r²SCAN+U single point (10 atoms, 7×7×7 k-mesh, spin-polarised): 49 s on 4 vCPUs (AMD EPYC).", "Together these used 6.0 vCPU-minutes."]}}